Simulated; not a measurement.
{"formula": "Ba2Zr2Si3O12", "space_group": "P2_13", "property": "band gap", "method": {"name": "HSE06, without phonons or spin–orbit coupling, but for the values that name the coupling", "program": "dft"}, "notes": ["HSE06's band edges were sought on its k-mesh, at points where the ground state's bands lie at or near their edges, and where its own levels pointed to a narrower gap. So a place that symmetry doesn't fix is usually taken from those bands, and is only rough.", "Coordinates of k are in the reciprocal axes of the conventional cell."], "values": {"band_gap_eV": 6.14, "gap_type": "indirect, but nearly direct", "valence_top_at": "near k = (0.17, 0, 0)", "conduction_bottom_at": "Γ", "least_direct_gap_eV": 6.15, "least_direct_gap_at": "Γ", "band_gap_with_spin_orbit_eV": 6.14}, "structure": {"cell": {"a": 10.332}, "sites": [["Ba", "4a", 0.0508, 0.0508, 0.0508], ["Ba", "4a", 0.8206, 0.8206, 0.8206], ["Zr", "4a", 0.3353, 0.3353, 0.3353], ["Zr", "4a", 0.6045, 0.6045, 0.6045], ["Si", "12b", 0.0234, 0.211, 0.378], ["O", "12b", 0.0148, 0.5488, 0.7661], ["O", "12b", 0.0157, 0.0639, 0.3211], ["O", "12b", 0.0535, 0.807, 0.2214], ["O", "12b", 0.0952, 0.8283, 0.7492]], "relaxed_in": "r²SCAN", "starting_structure": "a calculated one from the Materials Project"}, "ground_state": {"method": "r²SCAN", "program": "dft", "energy_above_hull_meV_per_atom": 23, "band_gap_eV": 5.08, "magnetic_order": "none"}, "notes_on_the_results": {"notes": ["At their nearest, the two edges' k-points lie 0.10 Å⁻¹ apart.", "Spin–orbit coupling doesn't change the gap in r²SCAN on this structure, and so is taken not to change HSE06's."], "on_the_method": {"known_error": "In our tests on 19 crystals other than halides to which it gave over 6 eV, HSE06 missed the measured gap, mostly an edge of absorption, by 0.65 eV on average, and was usually too narrow."}}, "run_times": {"this_property": ["HSE06 single point with band energies (76 atoms, 2×2×2 k-mesh, bands at 1 k-point): 67 s on 32 vCPUs (AMD EPYC).", "r²SCAN+SOC single point with band energies (76 atoms, 3×3×3 k-mesh, with a search for the band edges over many further k-points): 11 min on 16 vCPUs (Intel Xeon).", "Together these used 3.6 vCPU-hours.", "Of these, the runs added for a study of the band edges with spin–orbit coupling (methods run: r²SCAN+SOC) used 3.0 vCPU-hours.", "A calculation may also rest on runs that weren't added for it."]}}